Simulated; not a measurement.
{"formula": "Li3PO4", "space_group": "Pnma", "property": "electric field gradients and quadrupole couplings", "method": {"name": "r²SCAN", "program": "dft", "known_error": "In our tests on 74 crystals, 83 quadrupole couplings of various elements lay typically 10% from the measured ones, and within 25% four times in five, though small ones can be far off."}, "notes": ["The gradients are for atoms at rest. Vzz is the tensor's principal value of largest size. A coupling is the size of eQVzz/h, for the isotope's tabulated quadrupole moment Q (Stone, IAEA, INDC(NDS)-0833, 2021). A site's number counts its element's sites in the structure's order.", "The remaining notes are on the crystal's structure and ground state.", "The gap in r²SCAN is typically 20 to 30% too narrow, by our tests."], "caution": "Some of these results are doubtful; see the notes after them.", "values": {"sites": {"Li1": {"Vzz_1e21_V_per_m2": 0.114, "asymmetry": 0.95, "Vzz_axis": "at 72° to its shortest bond (to O)", "isotope": "7Li", "quadrupole_coupling_size_MHz": 0.11, "highest_NQR_line_MHz": 0.063}, "Li2": {"Vzz_1e21_V_per_m2": -0.072, "asymmetry": 0.67, "Vzz_axis": "at 71° to its shortest bond (to O)", "isotope": "7Li", "quadrupole_coupling_size_MHz": 0.069, "highest_NQR_line_MHz": 0.037}, "P": {"Vzz_1e21_V_per_m2": 0.157, "asymmetry": 0.89}, "O1": {"Vzz_1e21_V_per_m2": 8.77, "asymmetry": 0.1, "isotope": "17O", "quadrupole_coupling_size_MHz": 5.43, "highest_NQR_line_MHz": 1.63}, "O2": {"Vzz_1e21_V_per_m2": 8.6, "asymmetry": 0.06, "isotope": "17O", "quadrupole_coupling_size_MHz": 5.32, "highest_NQR_line_MHz": 1.6}, "O3": {"Vzz_1e21_V_per_m2": 8.65, "asymmetry": 0.02, "isotope": "17O", "quadrupole_coupling_size_MHz": 5.36, "highest_NQR_line_MHz": 1.61}}}, "structure": {"cell": {"a": 10.444, "b": 6.092, "c": 4.906}, "sites": [["Li", "4c", 0.076, 0.25, 0.2024], ["Li", "8d", 0.1639, 0.5018, 0.8033], ["P", "4c", 0.4118, 0.25, 0.8089], ["O", "4c", 0.051, 0.25, 0.7951], ["O", "4c", 0.4109, 0.25, 0.1241], ["O", "8d", 0.1586, 0.5428, 0.2053]], "relaxed_in": "r²SCAN", "starting_structure": "a measured one from the Crystallography Open Database"}, "ground_state": {"method": "r²SCAN", "program": "dft", "energy_above_hull_meV_per_atom": 0, "magnetic_order": "none"}, "notes_on_the_results": {"notes": ["Where the asymmetry is near 1, Vzz's sign and axis say little."]}, "run_times": {"this_property": ["r²SCAN single point with electric field gradients (32 atoms, 120 k-points): 7 s on 16 vCPUs (AMD EPYC)."]}}